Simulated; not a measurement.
{"formula": "CH10AlFN2O6P2", "space_group": "Cmcm", "property": "point defect", "of": {"defect": "H vacancy", "site": ["H", "8f", 0, 0.5167, 0.6261]}, "method": {"name": "r²SCAN+rVV10 supercell at one k-point, searched from several starting structures in PBEsol, corrected for its size, and set against HSE06's band edges", "program": "VASP 6.6.1, with our DFT code for the band edges and the permittivity, and pydefect 0.10.1 for the correction"}, "notes": ["The remaining notes are on the crystal's structure and ground state.", "The gap in r²SCAN+rVV10 is typically 20 to 30% too narrow, by our tests."], "caution": "Some of these results are doubtful; see the notes after them.", "values": {"host_band_gap_eV": 7.34, "stable_charges": [1, 0, -1], "transition_levels": [{"charges": "+1/0", "above_valence_band_eV": 1.26, "below_conduction_band_eV": 6.08}, {"charges": "0/-1", "above_valence_band_eV": 4.04, "below_conduction_band_eV": 3.3}], "formation_energy_with_fermi_level_at_valence_band_top_eV": {"+1": 0.32, "0": 1.57, "-1": 5.61}, "formation_energy_with_fermi_level_in_mid_gap_eV": 1.57, "growth_for_these_energies": {"chemical_potentials_from_elements_at_0_K_eV": {"H": -0.34}, "in_equilibrium_with": ["elemental C", "N₂ gas at 1000 K and 1 bar", "solid AlF₃ from the Materials Project", "solid AlP₃O₉ from the Materials Project"]}, "unpaired_electrons": {"+1": 0, "0": 1, "-1": 0}, "capture_of_a_carrier": {"charge_before": -1, "captures": "hole", "zero_phonon_line_eV": 4.04, "relaxation_energy_eV": 1.17, "mean_phonon_energy_meV": 108, "huang_rhys_factor": 10.8, "classical_barrier_to_nonradiative_capture_eV": 1.77, "emission_peak_if_radiative_eV": 2.87, "emission_width_at_300_K_eV": 0.85}}, "structure": {"cell": {"a": 16.613, "b": 7.374, "c": 7}, "sites": [["N", "8g", 0.1782, 0.238, 0.25], ["H", "8f", 0, 0.5167, 0.6261], ["H", "8g", 0.1764, 0.3792, 0.25], ["H", "8g", 0.2373, 0.1919, 0.25], ["H", "16h", 0.1477, 0.1944, 0.1301], ["Al", "4a", 0, 0, 0], ["C", "4c", 0, 0.5726, 0.25], ["P", "8g", 0.0885, 0.7166, 0.25], ["O", "8g", 0.1652, 0.6086, 0.25], ["O", "16h", 0.0807, 0.1639, 0.5701], ["F", "4c", 0, 0.0935, 0.25]], "relaxed_in": "r²SCAN+rVV10", "starting_structure": "a measured one from the Crystallography Open Database"}, "ground_state": {"method": "r²SCAN+rVV10", "program": "our DFT code", "energy_above_hull_meV_per_atom": 0, "magnetic_order": "none"}, "notes_on_the_results": {"notes": ["Charges from +1 to −1 were calculated, in a supercell of 92 atoms whose images lie 9.1 Å apart. There, at one mean-value k-point, away from Γ, VASP relaxed seven defect structures with PBEsol, and then, with r²SCAN+rVV10, the best at each charge that the defect held. A relaxation stops, often at its first step in the second functional, once it is predicted to gain under 4 meV more in the first or 8 meV in the second, and that gain is counted. One that runs out of steps may have up to 50 meV left. The size correction (after Kumagai and Oba) uses a static permittivity of 4.6 to 5.6 by axis. Of three sites it is on the one that is lowest at a charge of −1, by 0.46 and 0.54 eV in PBEsol. Its other charges were started only there, and on another site its levels may differ. Of the four sites that H has, only three were calculated.", "Aligned by the mean electrostatic potential, HSE06's valence-band top lies 0.71 eV below r²SCAN+rVV10's, and its conduction-band bottom 0.45 eV above r²SCAN+rVV10's, whose gap is 6.17 eV with the supercell's settings. Unless it is said below, a deep level stays put while those edges move, so its depth changes by that edge's shift.", "At a charge of −1, its nearest C (at first 1.09 Å away) moves about 0.05 Å inwards. At a charge of 0, with one unpaired electron and 69% of the atoms' spin on one C, its nearest C (at first 1.09 Å away) moves about 0.05 Å outwards. At a charge of +1, its nearest C (at first 1.09 Å away) moves about 0.45 Å outwards, and one C and one O have formed a bond of 1.63 Å.", "By these energies the crystal can't form from F₂, H₂, N₂ and O₂ at 1000 K and 1 bar (−1.09 eV for F, −0.71 eV for H, −1.03 eV for N and −1.10 eV for O), so the growth that needs the least of those gases is taken, whether or not it is the best.", "At a charge of −1 the defect can capture a hole from the valence-band top, which frees 4.04 eV. The atoms then move, by 1.7 amu^½ Å in mass-weighted distance, and give 1.17 eV to phonons, so the emission peaks at 2.87 eV. Of that relaxation, 0.43 eV is the correction for the cell's size, mostly for the ions' polarisation beyond it. The motion and its forces are only those within the cell. By the forces that set off that motion, the phonons' mean energy is 108 meV, and so the Huang–Rhys factor is 11. That makes the band 0.84 eV wide at half its height in the cold, and 0.85 eV at 300 K. The two states' parabolas cross 1.8 eV up, which is the classical barrier to capture without light. Any error in HSE06's gap passes into these energies. Stiff modes rule the phonons' mean energy, so the Huang–Rhys factor is a lower bound. The hole is taken from its band's edge, though by this method it first traps itself in this crystal, by 1.06 eV, which would lower the zero-phonon line by as much. In our tests in GaN, this method's emission peaks were 0.15 to 0.9 eV too low.", "With the Fermi level less than 1.72 eV below the conduction-band bottom its energy is below zero, so it would form until it had pushed the Fermi level back.", "HSE06 often makes so wide a gap too narrow, by a few tenths of an eV or, in the widest, by over 2 eV, so levels may lie further from one edge or both than is given, and one just inside the true gap may be missed. The edges' error also passes into the formation energies of charged states, and of those with a shallow or localised carrier."], "on_the_method": {"known_error": "This sort of defect wasn't checked systematically, but donors' levels deeper than 0.1 eV were 0.4 eV from measured ones on average, and anion vacancies' 0.6 eV; formation energies were 0.5 eV off for Schottky and Frenkel pairs, nearly all in halides, and a like calculation of neutral oxygen vacancies was 0.8 eV off."}}, "run_times": {"this_property": ["Our DFT code, r²SCAN single point (46 atoms, 24 k-points): 11 s on 4 vCPUs (AMD EPYC).", "Our DFT code, r²SCAN single point (46 atoms, 90 k-points): 11 s on 16 vCPUs (AMD EPYC).", "Our DFT code, r²SCAN single point with band energies, 2 runs (46 atoms, 24 k-points): 8 s (bands at 18 k-points) and 11 s (bands at 33 k-points) on 16 vCPUs (AMD EPYC).", "Our DFT code, HSE06 single point with band energies (46 atoms, 3×3×3 k-mesh, bands at 2 k-points): 2.1 min on 16 vCPUs (AMD EPYC).", "Our DFT code, r²SCAN single point with band energies (46 atoms, 48 k-points, bands at 4 k-points): 8 s on 16 vCPUs (AMD EPYC).", "Our DFT code, r²SCAN DFPT Γ-point phonons, permittivity and Born charges with their ground state (46 atoms, 24 k-points, further k-points of its own for the field's response): 65 s on 16 vCPUs (AMD EPYC).", "pydefect, finite-size charge corrections, 8 runs: 2 to 4 s each on 4 vCPUs (Intel Xeon), summing to 22 s.", "Its runs, timed or not, include those on the perfect crystal, and any on an element, but not those behind its hull of competing phases."]}}